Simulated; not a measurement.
{"formula": "MgB2", "space_group": "P6/mmm", "property": "sound speeds, the Debye temperature, and rough estimates of the thermal conductivity", "method": {"name": "Christoffel's equation for sound, starting from the crystal as relaxed in revPBE+D3", "program": "dft", "run_in": "revPBE+D3", "by_quantity": ["Debye temperature, longitudinal speed of sound, transverse speed of sound: revPBE+D3, from the elastic constants"], "in_general": "The elastic constants, from strained cells in the ground state's own method, give the speeds and the Debye temperature. Cahill's model gives the conductivity of a glass, and Slack's formula a rough one for the crystal, with no scattering calculated and the anharmonicity guessed from Poisson's ratio. In our test on 51 measured crystals, with r²SCAN's elastic constants, Slack's was typically off by a factor of 2.6, either way. The ground state's own program gives the stresses. Our own scripts fit the elastic constants to them, and apply the published formulas."}, "structure": {"cell": {"a": 3.036, "c": 3.443}, "sites": [["Mg", "1a", 0, 0, 0], ["B", "2d", "1/3", "2/3", 0.5]], "relaxed_in": "revPBE+D3", "starting_structure": "a measured one from the Crystallography Open Database"}, "values": {"longitudinal_sound_speed_of_a_polycrystal_in_km/s": 11.06, "shear_sound_speed_of_a_polycrystal_in_km/s": 7.0, "Debye_mean_of_the_sound_speeds_in_km/s": 7.54, "highest_sound_speed_in_any_direction_in_km/s": 12.82, "lowest_sound_speed_in_any_direction_in_km/s": 5.65, "acoustic_impedance_of_a_polycrystal_in_MRayl": 30.7, "Debye_temperature_from_the_elastic_constants_in_K": 1073, "least_lattice_thermal_conductivity_at_300_K_by_Cahill's_model_in_W/(m_K)": 1.78, "lattice_thermal_conductivity_at_300_K_by_Slack's_formula_in_W/(m_K)": null}, "notes_on_the_results": {"notes": ["Sound, from the elastic constants by the DFT code's revPBE+D3: in a polycrystal 11.06 km/s lengthwise and 7.00 in shear, from a bulk modulus of 158 GPa, a shear modulus of 136 GPa and a density of 2.77 g/cm³. Its acoustic impedance is 30.7 MRayl.", "The three waves' speeds in km/s are 12.82, 8.48 and 5.65 along a; 10.04, 5.65 and 5.65 along c. Over all directions they range from 5.65 to 12.82.", "Debye temperature: 1073 K, from a mean speed of 7.54 km/s, which is over the single crystal's directions and weights the slowest waves most.", "Cahill's model gives 1.78 W/(m K) at 300 K for the conductivity that its lattice would have as a glass, which is roughly the least that it could have.", "In revPBE+D3 it is a metal, whose electrons carry and scatter heat, so Slack's estimate is left out."]}, "run_times": {"this_calculation": ["revPBE+D3 relaxation in a fixed cell for the elastic constants, 2 runs (3 atoms, 12,096 k-points, 1 step): 3 s each on 4 vCPUs (Intel Xeon).", "revPBE+D3 relaxation in a fixed cell for the elastic constants, 2 runs (3 atoms, 12,096 k-points): 10 s (4 steps) and 12 s (5 steps) on 16 vCPUs (Intel Xeon).", "Together these used 6.3 vCPU-minutes."]}}